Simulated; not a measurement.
{"material": "amorphous Si₅₆Mg₃₂Y₁₂ oxide", "nominal_atomic_percent": {"Mg": 12.21, "O": 61.83, "Si": 21.37, "Y": 4.58}, "how_its_cells_were_made": "The learned potential PET-MAD-S 1.6 cooled 6 melts of about 98 atoms (starting temperature 3400 to 4100 K) at 76 to 90 K/ps, with its pressure corrected to DFT's, to 45% of their starting temperature, and then to 300 K in a few ps. VASP, in r²SCAN+rVV10 without spin, then relaxed each glass's atoms and volume at 0 K. Springs kept the hot anions from pairing. So fast a quench leaves more disorder than a real glass has, and the composition may really crystallise or unmix.", "cell": "Number 6 of 6. One cell's values scatter about the glass's.", "atoms_in_the_cell": {"Mg": 12, "O": 60, "Si": 21, "Y": 4}, "structure": {"method": "A learned potential's quench, last relaxed in r²SCAN+rVV10 by our DFT code.", "cubic_cell_side_angstrom": 10.842, "positions_angstrom": {"Mg": [[0.13, 1.0, 1.44], [0.01, 7.22, 7.03], [5.66, 10.59, 7.9], [3.65, 3.08, 8.46], [6.51, 9.65, 10.65], [3.12, 5.55, 4.69], [2.83, 9.59, 0.03], [8.12, 5.33, 6.27], [4.11, 6.47, 2.1], [8.49, 3.67, 3.53], [9.17, 0.28, 3.59], [8.3, 8.89, 5.3]], "O": [[9.4, 6.64, 10.8], [9.91, 8.94, 6.62], [8.05, 2.27, 8.06], [2.76, 1.2, 4.4], [1.07, 10.68, 0.06], [10.44, 8.31, 1.62], [6.42, 0.78, 1.31], [9.01, 1.08, 1.77], [0.61, 10.28, 8.3], [4.79, 5.61, 5.63], [2.7, 8.47, 9.28], [5.75, 8.54, 9.17], [2.66, 3.5, 6.88], [0.47, 6.99, 3.77], [4.09, 9.9, 3.68], [8.52, 6.74, 2.48], [4.07, 5.49, 0.38], [1.53, 9.23, 3.24], [10.81, 3.84, 7.22], [8.26, 7.76, 8.71], [7.07, 5.68, 9.93], [4.81, 2.69, 0.32], [1.26, 1.78, 9.15], [7.85, 8.7, 0.77], [5.28, 2.02, 8.31], [4.5, 10.72, 10.7], [2.42, 3.94, 9.88], [0.77, 0.08, 5.77], [6.54, 3.98, 6.85], [3.68, 7.2, 7.31], [8.11, 2.0, 4.41], [9.74, 0.85, 9.7], [4.59, 4.86, 8.35], [7.8, 2.31, 10.56], [3.81, 1.19, 2.05], [3.53, 7.45, 3.97], [9.78, 9.24, 3.95], [6.49, 6.52, 7.26], [5.44, 1.33, 4.07], [0.27, 0.86, 3.33], [9.11, 5.45, 8.34], [9.8, 6.18, 5.74], [0.84, 6.05, 8.43], [0.76, 2.59, 5.19], [6.9, 7.63, 4.42], [6.76, 9.02, 6.82], [7.55, 5.14, 4.39], [4.0, 9.75, 7.09], [6.48, 1.18, 6.37], [7.45, 10.43, 4.46], [7.36, 3.27, 1.97], [1.29, 5.15, 5.36], [10.21, 4.48, 3.6], [1.07, 2.63, 0.85], [10.61, 3.95, 9.83], [3.24, 4.87, 2.93], [7.2, 0.05, 9.24], [3.37, 8.36, 1.54], [1.58, 8.57, 6.8], [6.02, 6.05, 2.35]], "Si": [[1.08, 3.06, 10.14], [0.08, 8.45, 3.17], [3.06, 8.74, 3.08], [7.7, 1.85, 1.28], [0.45, 0.4, 9.53], [6.78, 8.0, 8.09], [6.89, 1.03, 4.79], [8.43, 6.38, 9.55], [10.62, 4.83, 8.48], [0.42, 9.77, 6.79], [4.91, 1.13, 0.78], [10.73, 5.65, 4.5], [5.42, 5.24, 7.05], [4.05, 0.69, 3.61], [3.02, 8.63, 7.7], [8.98, 7.68, 1.21], [8.21, 1.29, 9.35], [7.21, 6.39, 3.41], [6.55, 2.43, 7.43], [1.25, 3.7, 6.22], [1.15, 1.15, 4.62]], "Y": [[3.03, 3.63, 1.36], [3.08, 6.15, 9.32], [5.07, 7.99, 5.58], [6.14, 4.61, 0.6]]}}, "density": {"method": "The volume that VASP's r²SCAN+rVV10 gave after the learned potential's quench.", "known_error": "It was 4% from the measured density (root mean square) in 45 oxide glasses and dense films.", "g_per_cm3": 2.86}, "thermal_conductivity": {"method": "Calculated by the harmonic theory of Allen and Feldman, in r²SCAN+rVV10 without spin, by our plane-wave PAW DFT code. That relaxed the cell's atoms again at its volume, to 0.003 eV/Å, and found its force constants by perturbation theory, at 500 eV and Γ. They were interpolated to 4×4×4 wavevectors, with the long-ranged forces of the Born charges. A mode's diffusivity sums its couplings to the others by the heat flux, and we gave that sum's delta function a Gaussian's standard deviation of 1.4 meV, which is four spacings of the lower half of the modes. The modes have Bose–Einstein statistics, and the structure is frozen at every temperature. Anharmonicity, the long free paths of sound waves, any electrons' heat and a film's interfaces are left out.", "known_error": "It usually reads low, and it failed its check on films. For about 55 bulk oxide glasses at room temperature, it gave a median 0.8 of the measured value, and 0.65 to 1.1 for eight in ten. About a quarter of those were measured as diffusivities, which we multiplied by our own heat capacities. For 19 oxide and nitride films the median was 0.8 too, but that range was 0.5 to 1.6, and it predicted the changes between one laboratory's films no better than assuming none. In–Zn and In–Ga–Zn oxides read 0.45 to 0.75, and no oxide of Hf or Zr could be checked. Other temperatures are nearly unchecked, and the cold values can be much lower still, as Si₃N₄'s was at 100 K.", "at_300_k_w_per_m_k": 0.925, "along_x_y_and_z_at_300_k_w_per_m_k": [0.969, 0.864, 0.941], "by_temperature_w_per_m_k": {"100 K": 0.445, "150 K": 0.634, "200 K": 0.766, "250 K": 0.858, "300 K": 0.925, "400 K": 1.01, "500 K": 1.07, "600 K": 1.1}}, "dielectric_response": {"method": "Perturbation theory in r²SCAN+rVV10 by our DFT code, on a shifted 2×2×2 mesh, with the ions' part from the harmonic modes at Γ. One soft mode can dominate that part in a cell.", "known_error": "These weren't themselves checked against measurements. In 356 oxide cells both constants were a median 2% above those of a method in VASP, whose static constant erred by about 25% against measured oxides. That one was 1.6 to 1.8 times too high for five of nine films with much La or Zr, and only 0.4 to 0.6 of the four highest measured constants, those of Nb₂O₅, SrTa₂O₆, LaLuO₃ and a bismuth borate.", "electronic_dielectric_constant": 2.54, "static_dielectric_constant": 7.12, "mean_born_charges_e": {"Mg": 2.04, "O": -1.72, "Si": 3.1, "Y": 3.4}}, "run_times": ["r²SCAN+rVV10 relaxation, perturbation theory with a field and Allen–Feldman sums in our DFT code (97 atoms): 428 s on 16 vCPUs (AMD EPYC)."]}